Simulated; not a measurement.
{"step": "Ru(C2H5)Cp(CO)* → RuCp(CO)* + C2H5*", "abbreviations": {"Cp": "cyclopentadienyl, C5H5"}, "face": "Ru(0001)", "about": "Part of a network of reactions for the thermal atomic layer deposition of Ru on itself. The slab was cut from the crystal at rev-vdW-DF2's lattice (a = 2.711, c = 4.276 Å), and is 6.4 Å thick, with its lowest 50% of atoms held. In rev-vdW-DF2's tests of this slab with Cl, CO and an adatom, a finer k-mesh than the energies' moved an energy of adsorption by up to 0.01 eV (0.5%), a wider cell (where the site was the same) by 0.01 eV (0.6%), and more held layers by 0.07 eV (3.3%), where the percentages are of those energies' mean size.", "method": "Plane-wave PAW DFT in our DFT code. rev-vdW-DF2 made the structures and vibrations, from starts that learned potentials proposed, and r²SCAN+rVV10, optB88-vdW and RPBE are single points on those structures. optB88-vdW is close kin to rev-vdW-DF2, so their agreement shows little, and RPBE has no dispersion, so it binds large fragments too weakly. A star marks what is adsorbed. Each fragment is alone in its cell on a clean face, where a film that grows is crowded and rough. Energies are electronic, with no zero-point energy unless they say so. The slab is Ru100, with its lowest 50 atoms held, in a cell of 1.59 nm² by 25 Å, with a dipole correction. Its k-mesh is 2×2 shifted for structures and 3×3 shifted for energies, which are extrapolated from a Gaussian smearing of 0.2 eV. Each energy had a search for lower electronic states. rev-vdW-DF2's also tested for a magnet, and the other methods have spin only where it found one. Wavenumbers are with the slab held still, so by the reduced mass the stretch of a bond to one of its atoms is too low, by up to about half where that atom is much the lighter. Reactants and products are each at their lowest found, and apart, from runs that aren't among those timed here. Atoms count as bonded within 1.22 times the sum of their covalent radii plus 0.1 Å, and hollows of different stacking aren't told apart.", "search": "The learned potential PET-MAD began 18 scans and 40 guesses with the bonds half made, and refined the lowest, which it also tried at 24 other places. Another learned potential climbed from 32 copies of the lowest tops. DFT tried 2 of the lowest paths, and a lower one may exist. Moves between sites and conformers are taken to be faster than the step. One calculator jumped between all these structures, which is the likely cause of any warning on its trajectory's energy.", "known_errors": ["Against 15 barriers of small molecules on Ru, Rh, Ir and NiAl, derived from measurements (three are those of functionals that match molecular beams, one of them RPBE), the mean absolute error was 0.41 eV (46% of the mean size) in rev-vdW-DF2, 0.50 (55%) in r²SCAN+rVV10, 0.35 (39%) in optB88-vdW and 0.16 (18%) in RPBE. On average rev-vdW-DF2 put the 7 from the gas 0.56 eV (77%) too low, the 5 splittings on the surface 0.29 eV (31%) too low and the 3 recombinations 0.28 eV (22%) too high. In rev-vdW-DF2, 29 differences between them of over 0.2 eV (0.87 on average) were 58% off, and 86% had the right sign. So rev-vdW-DF2 missed our pass mark (0.2 eV and 25%, with differences under 50% off and 85% right in sign). RPBE met it. Trends between faces are barely tested. No measured case had a halogen, a precursor or a large ligand, or was on Mo or a silicide.", "In all 26 whole reactions that were checked against tabulated enthalpies (of metal halides, carbonyls and RuO₄), all four methods put the way from the gaseous precursor to the film too far uphill, by a mean 1.6 to 1.9 eV a molecule (47% to 57% of the mean size). Their spread doesn't show this error, and how it's shared among the steps is unknown.", "A random 162 steps were searched again on PET-MAD alone, about three times as hard and from another seed. In rev-vdW-DF2 its top was over 0.1 eV lower (about 14% of a typical barrier) in 24, and that much higher in 11. Only 10 of the lower ones were converged saddles that lead to the products, and those were at most 0.5 eV lower.", "As a test of the program alone, VASP made r²SCAN+rVV10 single points on the same structures for 1099 steps of smaller fragments without spin. Its barriers differed from our DFT code's by a mean 0.004 eV (0.6% of their mean size), and by at most 0.03."], "outcome": "The top is a saddle that was converged on DFT's forces, with a negative curvature along its mode. DFT relaxations from its two sides gave the structures before and after it. Those could stop at 0.05 eV/Å, so either may be a shelf and no true minimum.", "rates": {"about": "By transition-state theory, at kT/h over the highest in free energy of the top and the two sides, with no tunnelling, diffusion or count of equivalent paths. Where two fragments meet, a constant is per site, and is to be multiplied by both coverages. The adsorbate's atoms vibrate harmonically on a rigid slab, with imaginary modes and those under 50 cm⁻¹ raised to that, which understates the entropy of what is loosely bound.", "°C": [200, 300, 400], "backward": {"rev-vdW-DF2_zero_point_change_to_the_top_eV": -0.03, "rev-vdW-DF2_prefactor_over_the_top_at_300_°C_per_s": "1.2e+12", "log10_rate_constant_per_s": {"rev-vdW-DF2": [2.4, 4.1, 5.3], "r²SCAN+rVV10": [1.9, 3.7, 5.0], "optB88-vdW": [2.9, 4.5, 5.6], "RPBE": [-0.2, 2.0, 3.5], "range": [3.1, 2.5, 2.1], "range_without_RPBE": [1.0, 0.8, 0.6]}}}, "in_rev-vdW-DF2": {"apart": {"Ru(C2H5)Cp(CO)*": "Ru to 3 Ru; C to 1 Ru; H to 1 Ru; C to 2 Ru; O to 1 Ru", "RuCp(CO)*": "Ru to 3 Ru; C to 3 Ru; O to 1 Ru", "C2H5*": "C to 3 Ru; H to 1 Ru (×2)"}, "along_the_path": {"before": {"eV_against_the_top_on_the_structures_mesh": -0.26, "parting_Ru1–C2_Å": 2.14, "bonded": "Ru to 3 Ru; C to 1 Ru; H to 1 Ru; C to 2 Ru; O to 1 Ru"}, "top": {"eV_against_the_top_on_the_structures_mesh": 0.0, "parting_Ru1–C2_Å": 2.35, "bonded": "Ru to 3 Ru; C to 1 Ru; H to 1 Ru; C to 2 Ru; O to 1 Ru"}, "after": {"eV_against_the_top_on_the_structures_mesh": -0.76, "parting_Ru1–C2_Å": 3.7, "bonded": "Ru to 4 Ru; C to 2 Ru; H to 1 Ru (×2); C to 3 Ru; O to 1 Ru"}}, "at_the_top": {"bonds_to_the_slab_Å": {"Ru1–Ru(s)": [2.63, 2.65, 2.77], "C2–Ru(s)": [2.33], "H4–Ru(s)": [1.92], "C19–Ru(s)": [2.03, 2.32], "O20–Ru(s)": [2.23]}, "own_bonds_Å": {"Ru1–C2": 2.35, "C2–H4": 1.17, "C2–C5": 1.52, "Ru1–C9": 2.3, "Ru1–C11": 2.27, "C9–C11": 1.43, "Ru1–C13": 2.25, "C11–C13": 1.43, "Ru1–C15": 2.24, "C13–C15": 1.42, "Ru1–C17": 2.25, "C9–C17": 1.42, "C15–C17": 1.44, "Ru1–C19": 1.99, "C19–O20": 1.24}, "bader_charge_e": -0.43, "bader_charges_e": {"Ru1": 0.53, "C2": -0.27, "C5": 0.03, "C9": -0.08, "C11": -0.1, "C13": -0.08, "C15": -0.1, "C17": -0.11, "C19": 0.46, "O20": -1.09}, "work_function_eV": {"clean": 5.29, "with_it": 4.35}, "d_band_centre_of_the_bonded_atoms_when_clean_eV": -1.46, "largest_move_of_a_slab_atom_Å": 0.11, "wavenumbers_cm-1": "205i 52 57 66 85 108 134 148 167 176 228 253 280 304 315 322 354 380 415 518 556 559 568 785 789 802 805 814 832 881 897 901 981 984 997 1040 1043 1060 1101 1120 1242 1314 1334 1343 1344 1367 1396 1405 1412 1459 2153 2665 2943 2954 3012 3111 3125 3135 3140 3151", "structure_Å": "Ru1 0.00 0.00 2.22; C2 -2.15 -0.96 2.25; H3 -2.30 -0.19 3.02; H4 -3.16 -0.70 1.74; C5 -2.28 -2.35 2.86; H6 -3.26 -2.47 3.35; H7 -2.20 -3.19 2.11; H8 -1.47 -2.57 3.57; C9 0.60 1.96 3.26; H10 0.62 2.93 2.78; C11 1.68 1.03 3.34; H12 2.68 1.17 2.92; C13 1.24 -0.11 4.08; H14 1.84 -0.99 4.31; C15 -0.11 0.10 4.45; H16 -0.73 -0.59 5.03; C17 -0.52 1.38 3.92; H18 -1.50 1.84 4.04; C19 0.63 -1.81 1.69; O20 0.60 -2.95 2.18; Ru(s) -1.25 -0.92 0.09; Ru(s) 0.14 1.45 0.01; Ru(s) 1.52 -0.93 0.10; Ru(s) -3.93 -0.93 -0.01; Ru(s) 0.19 -3.37 0.03"}}, "notes": ["Whatever has over nine atoms other than H is in a wider cell than the rest. Each energy is taken against its own cell's clean slab."], "run_times": ["a search for a fragment's poses with the learned potential PET-MAD (120 atoms): 453 s on 16 vCPUs (AMD EPYC).", "a search for a step's saddles with the learned potential PET-MAD (120 atoms): 1,715 s on 16 vCPUs (AMD EPYC).", "rev-vdW-DF2 search for a saddle and its ends in our DFT code, with the learned potential PET-MAD choosing the steps (120 atoms): 1,421 s on 16 vCPUs (AMD EPYC).", "rev-vdW-DF2 relaxation of a slab in our DFT code (100 atoms): 82 s on 16 vCPUs (AMD EPYC).", "rev-vdW-DF2 single point on a slab in our DFT code, with a search for lower electronic states, 2 runs (100 atoms): 47 to 779 s each on 16 vCPUs (AMD EPYC).", "r²SCAN+rVV10 single point on a slab in our DFT code, with a search for lower electronic states, 2 runs (100 to 120 atoms): 266 to 314 s each on 16 vCPUs (AMD EPYC).", "optB88-vdW single point on a slab in our DFT code, with a search for lower electronic states, 2 runs (100 to 120 atoms): 78 to 107 s each on 16 vCPUs (AMD EPYC).", "RPBE single point on a slab in our DFT code, with a search for lower electronic states, 2 runs (100 to 120 atoms): 54 to 78 s each on 16 vCPUs (AMD EPYC).", "searches for saddles and their ends with a learned potential, and not DFT (120 atoms): 20 s on one shared H100.", "a run of our DFT code that needed more memory (120 atoms): 819 s on 16 vCPUs (AMD EPYC).", "rev-vdW-DF2 single point on a slab in our DFT code, with a search for lower electronic states (120 atoms): 373 s on 32 vCPUs (AMD EPYC).", "rev-vdW-DF2 force constants of an adsorbate by finite differences in our DFT code, 4 runs (120 atoms): 876 to 937 s each on 16 vCPUs (AMD EPYC)."]}